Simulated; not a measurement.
{"formula": "Pb3ZrTi2O9", "space_group": "Pmm2", "property": "point defect", "of": {"defect": "F on O's site", "site": ["O", "1d", 0.5, 0.5, 0.1114]}, "method": {"name": "r²SCAN supercell at one k-point, searched from several starting structures in PBEsol, corrected for its size, and set against HSE06's band edges", "program": "VASP 6.6.1, with our DFT code for the band edges and the permittivity, and pydefect 0.10.1 for the correction"}, "notes": ["Only the nearest neighbours are listed, so longer bonds may be left out. In such a compound of Pb and Ti, HSE06's gap may be too wide as well as too narrow, and the levels' depths err with it. The edges' error also passes into the formation energies of charged states, and of those with a shallow or localised carrier.", "The remaining notes are on the crystal's structure and ground state.", "The gap in r²SCAN is typically 20 to 30% too narrow, by our tests."], "caution": "Some of these results are doubtful; see the notes after them.", "structure": {"cell": {"a": 3.965, "b": 11.792, "c": 4.367}, "sites": [["Pb", "1a", 0, 0, 0], ["Pb", "2g", 0, 0.3251, 0.0011], ["Zr", "1d", 0.5, 0.5, 0.5586], ["Ti", "2h", 0.5, 0.1622, 0.5511], ["O", "1b", 0, 0.5, 0.6613], ["O", "1c", 0.5, 0, 0.6529], ["O", "1d", 0.5, 0.5, 0.1114], ["O", "2g", 0, 0.1625, 0.6438], ["O", "2h", 0.5, 0.163, 0.1517], ["O", "2h", 0.5, 0.3231, 0.6486]], "relaxed_in": "r²SCAN", "starting_structure": "a calculated one from the Materials Project"}, "values": {"host_band_gap_eV": 3.39, "stable_charges": [1], "further_charges_may_be_stable": true, "transition_levels": [], "formation_energy_with_fermi_level_at_valence_band_top_eV": {"+1": -2.0}, "formation_energy_with_fermi_level_in_mid_gap_eV": -0.31, "growth_for_these_energies": {"favours_the_defect": "most", "chemical_potentials_from_elements_at_0_K_eV": {"F": -3.87, "O": -2.5}, "in_equilibrium_with": ["the phases into which the crystal would decompose, in its place", "elemental Pb", "solid PbO from the Materials Project", "solid Pb₂OF₂ from the Materials Project"]}}, "ground_state": {"method": "r²SCAN", "program": "our DFT code", "energy_above_hull_meV_per_atom": 23, "magnetic_order": "none"}, "notes_on_the_results": {"notes": ["Charges from +1 to −1 were calculated, in a supercell of 90 atoms whose images lie 9.6 Å apart. There, at one mean-value k-point, away from Γ, VASP relaxed eleven defect structures with PBEsol, and then, with r²SCAN, the best at each charge that the defect held. A relaxation stops, often at its first step in the second functional, once it is predicted to gain under 4 meV more in the first or 8 meV in the second, and that gain is counted. One that runs out of steps may have up to 50 meV left. The size correction (after Kumagai and Oba) uses a static permittivity of 18 to 131 by axis. Of three sites it is on the one that is lowest at a charge of +1, by 0.54 and 0.59 eV in PBEsol. Its other charges were started only there, and on another site its levels may differ. Of the six sites that O has, only three were calculated.", "Aligned by the mean electrostatic potential, HSE06's valence-band top lies 0.39 eV below r²SCAN's, and its conduction-band bottom 0.54 eV above r²SCAN's, whose gap is 2.46 eV with the supercell's settings. These values leave out spin–orbit coupling, which narrows the ground state's gap by 0.02 eV. Unless it is said below, a deep level stays put while those edges move, so its depth changes by that edge's shift.", "It isn't known whether the defect can turn negative.", "At a charge of +1, it has 1 Zr at 2.12 Å, where O had 1 Zr at 1.95 Å. At a charge of 0 the defect has the localised electron. 76% of its orbital is on one Ti, with 7% on another Ti nearby. The first Ti's 6 bonds to O, of 1.76 to 2.60 Å, lengthen by between 0.04 and 0.08 Å.", "These energies put the crystal 23 meV per atom above its competing phases of other formulas, which is within the functional's error, so it is taken as level with them, which narrows the chemical potentials' range or fixes them.", "The following capture's numbers are only for information, and aren't settled, since the energy of one of its two charges isn't. At a charge of 0 the defect can capture a hole from the valence-band top, which frees 3.10 eV. The atoms then move, by 1.6 amu^½ Å in mass-weighted distance, and give 0.67 eV to phonons, so the emission peaks at 2.43 eV. Of that relaxation, 0.25 eV is the correction for the cell's size, mostly for the ions' polarisation beyond it. The motion and its forces are only those within the cell. By the forces that set off that motion, the phonons' mean energy is 77 meV, and so the Huang–Rhys factor is 8.7. That makes the band 0.53 eV wide at half its height in the cold, and 0.56 eV at 300 K. The two states' parabolas cross 2.2 eV up, which is the classical barrier to capture without light. Any error in HSE06's gap passes into these energies.", "At a charge of −1 the extra electrons spread widely from each of the search's usual starting structures that settled in PBEsol, whose conduction band lies too low. So three distorted starting structures were relaxed again at a k-point where that band lies 0.12 eV higher. None gave a settled structure with those electrons localised in the gap. A DX centre isn't ruled out.", "An electron traps itself beside it by 0.29 eV, and in the perfect crystal by 0.26 eV, so the defect hardly binds it, and the energy and levels at a charge of 0 aren't counted.", "These numbers aren't settled, and are only for information. With the Fermi level at the valence-band top, the formation energy came out at 1.09 eV at a charge of 0. A localised carrier's energy is from an orbital of the distorted cell without it, and moves with its band edge from r²SCAN to HSE06. Counted from the valence-band top, the runs put the level (+1/0) at 3.10 eV.", "F₂ and O₂ are taken as no richer than at 1000 K and 1 bar, and all else is at 0 K. With the Fermi level less than 2.00 eV above the valence-band top its energy is below zero, so it would form until it had pushed the Fermi level back.", "Another form of this crystal is 2 meV per atom lower, so this one may be unstable to a distortion that this supercell can't hold."], "on_the_method": {"known_error": "Twenty donors' levels were 0.15 eV from measured ones on average, but the seven deeper than 0.1 eV were 0.4 off and the worst 1.4; formation energies were 0.5 eV off for Schottky and Frenkel pairs, nearly all in halides, and a like calculation of neutral oxygen vacancies was 0.8 eV off."}}, "run_times": {"this_property": ["Our DFT code, r²SCAN single point (15 atoms, 50 k-points): 11 s on 4 vCPUs (AMD EPYC).", "Our DFT code, HSE06 single point with band energies (15 atoms, 50 k-points, bands at 5 k-points): 1.9 min on 16 vCPUs (AMD EPYC).", "Our DFT code, r²SCAN single point with band energies (15 atoms, 96 k-points, bands at 4 k-points): 15 s on 4 vCPUs (AMD EPYC).", "Our DFT code, r²SCAN DFPT Γ-point phonons, permittivity and Born charges with their ground state (15 atoms, 72 k-points, further k-points of its own for the field's response): 53 s on 16 vCPUs (AMD EPYC).", "Our DFT code, r²SCAN DFPT Γ-point phonons with their ground state (15 atoms, 288 k-points): 2.2 min on 16 vCPUs (AMD EPYC).", "pydefect, finite-size charge corrections, 14 runs: 3 to 7 s each on 4 vCPUs (AMD EPYC), summing to 54 s.", "Its runs, timed or not, include those on the perfect crystal, and any on an element, but not those behind its hull of competing phases."]}}